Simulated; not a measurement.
{"formula": "IrSbS4", "space_group": "C2/m", "property": "phonon spectrum", "method": {"name": "harmonic phonons by finite displacements in r²SCAN+rVV10", "program": "The DFT code for the forces and phonopy 4.13 for the interpolation, with our own scripts for the force constants and sums", "known_error": "In our tests of r²SCAN on insulators without moments, the highest optical frequency at Γ, without any longitudinal shift, was typically 1.3% from the measured one (91 crystals) and the entropy at 298 K 1.2% (62), with nine in ten within about 6 and 4%, but one soft polar mode was 30% too low."}, "notes": ["The force constants are from frozen waves at 6 distinct wavevectors, on a superlattice that is at least 7 Å across.", "The LO–TO splitting is from Born charges and ε∞ found by perturbation theory with r²SCAN.", "The sums over the modes are given whether or not the crystal survives to each temperature, and leave out anharmonicity and thermal expansion.", "An instability between the calculated wavevectors could be missed, as could a weak one to a uniform strain.", "The Debye temperature is that of a Debye spectrum with the same mean frequency, and can lie far from the usual one, which rests on the sound waves.", "The dispersion's lines are in the reciprocal axes of the conventional cell, and run from Γ up to the wave that doubles the primitive cell. A point with * is interpolated, which is least sure for the lowest branches, and can make a real mode imaginary. At ζ = 0 the longitudinal modes have their shift for that direction. On a superlattice under 10 Å across, a low mode with * can be off by half or more, as one was in our test of HfVGe.", "Wavevectors q are in the reciprocal axes of the conventional cell.", "The values leave out spin–orbit coupling.", "The remaining notes are on the crystal's structure and ground state.", "The gap in r²SCAN+rVV10 is typically 20 to 30% too narrow, by our tests."], "caution": "Some of these results are doubtful; see the notes after them.", "structure": {"cell": {"a": 12.655, "b": 3.603, "c": 6.203, "beta": 117.77}, "sites": [["Ir", "2a", 0, 0, 0], ["Sb", "2d", 0, 0.5, 0.5], ["S", "4i", 0.1238, 0, 0.8083], ["S", "4i", 0.3874, 0, 0.7421]], "relaxed_in": "r²SCAN+rVV10", "starting_structure": "a calculated one from the Alexandria database"}, "values": {"has_imaginary_modes": false, "highest_frequency_cm-1": 365, "optical_frequencies_at_gamma_cm-1": [109, 115, 196, 239, 253, 263, 278, 286, 297, 298, 318, 330, 332, 358, 365], "frequencies_at_zone_boundary_cm-1": {"q = (1, 0, 0)": [28, 29, 39, 116, 117, 198, 247, 248, 267, 279, 294, 294, 302, 315, 328, 343, 353, 363], "q = (1, 0, 1/2)": [49, 55, 83, 86, 131, 156, 231, 266, 278, 286, 295, 298, 299, 320, 331, 340, 349, 354], "q = (0, 0, 1/2)": [61, 68, 86, 87, 128, 159, 245, 269, 272, 289, 296, 296, 298, 319, 322, 344, 353, 360], "q = (1/2, 1/2, 0)": [78, 104, 138, 164, 180, 191, 250, 264, 274, 284, 295, 302, 303, 305, 315, 340, 344, 344], "q = (1/2, 1/2, 1/2)": [86, 109, 125, 131, 193, 198, 239, 253, 268, 278, 295, 297, 302, 310, 326, 331, 355, 357]}, "dispersion_cm-1": {"(ζ, 0, 0)": {"ζ = 0": [0, 0, 0, 112, 115, 196, 239, 253, 263, 278, 286, 297, 298, 318, 332, 334, 358, 365], "ζ = 1/4*": [11, 11, 15, 112, 115, 196, 240, 252, 264, 278, 287, 297, 299, 317, 331, 337, 357, 365], "ζ = 1/2*": [20, 21, 28, 114, 116, 197, 243, 250, 265, 279, 289, 297, 301, 316, 329, 340, 354, 365], "ζ = 3/4*": [26, 27, 36, 115, 116, 198, 245, 249, 267, 279, 291, 296, 302, 315, 329, 342, 353, 363], "ζ = 1": [28, 29, 39, 116, 117, 198, 247, 248, 267, 279, 294, 294, 302, 315, 328, 343, 353, 363]}, "(0, ζ, 0)": {"ζ = 0": [0, 0, 0, 109, 134, 196, 239, 263, 275, 278, 293, 297, 298, 318, 330, 332, 358, 365], "ζ = 1/4*": [55, 80, 115, 132, 169, 193, 248, 259, 269, 280, 299, 306, 308, 314, 315, 323, 351, 353], "ζ = 1/2*": [78, 104, 138, 164, 179, 191, 249, 266, 273, 284, 298, 300, 303, 304, 314, 341, 343, 345], "ζ = 3/4*": [61, 84, 112, 132, 168, 193, 251, 258, 279, 283, 294, 305, 306, 316, 322, 324, 344, 351], "ζ = 1": [28, 29, 39, 116, 117, 198, 247, 248, 267, 279, 294, 294, 302, 315, 328, 343, 353, 363]}, "(0, 0, ζ)": {"ζ = 0": [0, 0, 0, 110, 115, 210, 239, 253, 263, 278, 286, 297, 302, 318, 332, 336, 358, 365], "ζ = 1/8*": [12, 25, 39, 107, 113, 205, 243, 251, 265, 280, 286, 297, 302, 319, 330, 339, 357, 364], "ζ = 1/4*": [27, 48, 76, 97, 108, 192, 248, 253, 269, 285, 287, 297, 302, 320, 326, 343, 355, 363], "ζ = 3/8*": [45, 69, 83, 99, 109, 173, 246, 264, 271, 288, 290, 296, 302, 319, 323, 345, 353, 361], "ζ = 1/2": [61, 68, 86, 87, 128, 159, 245, 269, 272, 289, 296, 296, 298, 319, 322, 344, 353, 360]}}, "density_of_states": {"bin_width_cm-1": 20, "percent_of_modes": [0, 1, 2, 4, 4, 6, 4, 3, 3, 5, 0, 0, 9, 9, 11, 17, 9, 11, 1]}, "mean_frequency_cm-1": 242, "mean_frequency_by_element_cm-1": {"Ir": 157, "Sb": 155, "S": 285}, "debye_temperature_of_the_mean_frequency_K": 464, "widest_gap_cm-1": 19, "branch_groups": [{"branches": 6, "range_cm-1": [0, 212], "kinetic_energy_percent": {"Sb": 42, "Ir": 39, "S": 19}}, {"branches": 12, "range_cm-1": [231, 365], "kinetic_energy_percent": {"S": 90}}], "zero_point_energy_meV_per_atom": 45.0, "vibrational_free_energy_meV_per_atom": {"50 K": 45, "100 K": 42, "200 K": 30, "298 K": 8, "600 K": -100, "1000 K": -302}, "vibrational_entropy_J_per_K_mol_atoms": {"50 K": 2.1, "100 K": 6.8, "200 K": 17.3, "298 K": 25.6, "600 K": 41.9, "1000 K": 54.4}, "isochoric_heat_capacity_J_per_K_mol_atoms": {"50 K": 3.9, "100 K": 10.7, "200 K": 19.1, "298 K": 22.0, "600 K": 24.2, "1000 K": 24.7}, "isochoric_specific_heat_at_298_K_J_per_g_K": 0.298, "mean_on_site_force_constant_N_per_m": {"Ir": 349, "Sb": 222, "S": 162}, "rms_displacement_along_one_axis_at_298_K_Å": {"Ir": 0.068, "Sb": 0.081, "S": 0.082}, "rms_displacement_along_one_axis_at_0_K_Å": {"Ir": 0.028, "Sb": 0.035, "S": 0.047}, "rms_displacement_by_axis_at_298_K_Å": {"Ir": {"a": 0.083, "b": 0.056, "c": 0.058}, "Sb": {"a": 0.096, "b": 0.066, "c": 0.066}, "S": {"a": 0.09, "b": 0.076, "c": 0.079}}}, "ground_state": {"method": "r²SCAN+rVV10", "program": "dft", "energy_above_hull_meV_per_atom": 0, "magnetic_order": "none"}, "notes_on_the_results": {"notes": ["The optical frequencies at Γ are without the shift of the longitudinal modes, which takes none above the highest.", "The zone's boundary is listed only where a wave doubles the cell. The softest mode there has 43% of its kinetic energy on Ir, 31% on Sb and 26% on S, and moves the atoms mostly along b.", "The displacements are rough, since they rest on long waves that slide layers, chains or molecules past one another."]}, "run_times": {"this_property": ["r²SCAN+rVV10 single point, 17 runs (6 atoms, 192 k-points): 13 to 20 s each on 4 vCPUs (AMD EPYC), summing to 5.3 min.", "r²SCAN+rVV10 single point, 41 runs (12 atoms, 96 k-points): 10 to 20 s each on 16 vCPUs, summing to 8.4 min.", "r²SCAN DFPT permittivity and Born charges with their ground state (6 atoms, 200 k-points, further k-points of its own for the field's response): 26 s on 16 vCPUs (AMD EPYC).", "phonopy, phonon spectrum and thermal properties from given force constants (6 atoms): 3 s on 4 vCPUs (Intel Xeon).", "phonopy, phonon density of states from given force constants (6 atoms): 2 s on 4 vCPUs (Intel Xeon).", "phonopy, phonon dispersion from given force constants (6 atoms): 1 s on 4 vCPUs (Intel Xeon).", "Together these used 2.7 vCPU-hours."]}}